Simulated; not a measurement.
{"formula": "LaZrF7", "space_group": "P2_1", "property": "relaxed structure and formation energy", "method": {"name": "r²SCAN", "program": "dft", "known_error": "On oxides and halides in our tests, it missed measured formation enthalpies by 0.07 eV per atom and volumes by 1% on average. Its competing phases and elements may have used one too. Put on one zero, their energies agreed within 0.13 meV per atom in nine of ten, but about one magnetic run in fifty ended in another state."}, "notes": ["A learned potential took the relaxation's first steps, and DFT finished it. No distortion of lower symmetry was looked for, except any that an order of spins or orbitals brings, so the crystal may be unstable against one.", "The hull is built from a list of measured and predicted phases of these elements, in the same method. Most of those were relaxed by a learned potential and then loosely by DFT, which in a few left the potential's cell as it was.", "In our tests the cohesive energies of 22 transition metals missed by 0.4 eV per atom on average, and a compound carries its elements' errors in proportion.", "A label such as F1 counts that element's sites, in the structure's order.", "The formation energy is relative to double hcp La, ω-Zr (lower in r²SCAN than its usual form) and F₂ molecules.", "The relaxed crystal is itself among the listed phases, one from the Materials Project.", "The gap of a halide in r²SCAN is typically 25 to 35% too narrow, by our tests."], "values": {"formation_energy_eV_per_atom": -4.218, "energy_above_hull_meV_per_atom": 33, "cohesive_energy_eV_per_atom": 5.97, "band_gap_eV": 7.03, "gap_is_direct": false, "least_direct_gap_eV": 7.04, "density_g_per_cm3": 3.84, "volume_Å3_per_atom": 17.43, "magnetic_order": "none", "dimensions_of_bonding": 3, "is_polar": true, "nearest_neighbours_Å": {"Zr–F": 2.01, "La–F": 2.32}, "neighbours": {"La": "8 F at 2.32 to 2.50 Å [LaF₈ triangular dodecahedron]", "Zr": "6 F (3 at 2.01 and 3 at 2.02 Å) [ZrF₆ octahedron, angles 86 to 95°]", "F1, F3, F4, F5, F6 and F7": "1 Zr at 2.01 to 2.02 Å and 1 La at 2.41 to 2.50 Å", "F2": "2 La at 2.32 and 2.34 Å (150° apart)"}, "lowest_mixture_of_other_formulas": [{"formula": "ZrF4", "space_group": "P2_1/c", "share_of_atoms": 0.556, "formation_energy_eV_per_atom": -4.045, "structure_is_from": "the Materials Project"}, {"formula": "LaF3", "space_group": "P-3c1", "share_of_atoms": 0.444, "formation_energy_eV_per_atom": -4.508, "structure_is_from": "the Materials Project"}], "energy_above_that_mixture_meV_per_atom": 33}, "structure": {"cell": {"a": 6.36, "b": 5.91, "c": 8.548, "beta": 102.51}, "sites": [["La", "2a", 0.1581, 0, 0.1877], ["Zr", "2a", 0.3103, 0.0101, 0.7234], ["F", "2a", 0.0711, 0.7832, 0.7127], ["F", "2a", 0.0617, 0.6778, 0.0288], ["F", "2a", 0.1028, 0.2722, 0.7074], ["F", "2a", 0.2636, 1.0009, 0.4834], ["F", "2a", 0.3536, 0.019, 0.9637], ["F", "2a", 0.4579, 0.7449, 0.2696], ["F", "2a", 0.4552, 0.2734, 0.2564]], "relaxed_in": "r²SCAN", "before_relaxation": {"source": "a calculated one from the Materials Project", "space_group": "P2_1", "cell": {"a": 6.321, "b": 5.876, "c": 8.52, "beta": 102.12}, "sites": [["La", "2a", 0.1599, 0, 0.1874], ["Zr", "2a", 0.3087, 0.0101, 0.7231], ["F", "2a", 0.0544, 0.8, 0.715], ["F", "2a", 0.0589, 0.6753, 0.0307], ["F", "2a", 0.1184, 0.2888, 0.7124], ["F", "2a", 0.2549, 0.9981, 0.4822], ["F", "2a", 0.3601, 0.0151, 0.965], ["F", "2a", 0.446, 0.7299, 0.275], ["F", "2a", 0.4704, 0.2571, 0.2612]]}}, "notes_on_the_results": {"notes": ["Through its 8 F, La shares corners with 2 La and 6 Zr. Through its 6 F, Zr shares corners with 6 La.", "Another structure of this formula, one built by analogy in space group P2_1/c, lies 4 meV per atom below the crystal, which counts as a tie, and its volume is about 2% smaller.", "No moments survive from a start with parallel spins.", "The band gap is indirect, from the zone-boundary point k = (0.5, 0, 0) to Γ. The least direct gap lies at Γ. Here k is in the reciprocal axes of the conventional cell."]}, "run_times": {"relaxation_and_ground_state": ["The learned potential PET-MAD, first guess at the structure, which DFT may not use (18 atoms): 13 s on 4 vCPUs (Intel Xeon).", "r²SCAN single point, 2 runs (18 atoms): 29 s (36 k-points, spin-polarised) and 1.9 min (120 k-points) on 4 vCPUs.", "r²SCAN relaxation (18 atoms, 36 k-points, 7 steps): 21 s on 4 vCPUs (AMD EPYC 9R45).", "r²SCAN single point with band energies, 2 runs (18 atoms, 36 k-points): 13 s (bands at 45 k-points) and 20 s (bands at 93 k-points) on 16 vCPUs (AMD EPYC).", "Together these used 21 vCPU-minutes."]}}